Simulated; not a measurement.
{"formula": "Ba2CuHgO4", "space_group": "P4/mmm", "property": "magnetic ground state among collinear orders", "method": {"name": "r²SCAN+U (U = 3 eV on Cu)", "program": "dft", "known_error": "It can choose the wrong order, or give one to a crystal that really has none, and on three antiferromagnets of divalent Cu in our tests, r²SCAN with a U made the strongest coupling 1.3 to 1.9 times the measured one. Its competing phases and elements may have used one too. Put on one zero, their energies agreed within 0.13 meV per atom in nine of ten, but about one magnetic run in fifty ended in another state."}, "notes": ["The moments are spins alone, and a site's is that within a sphere whose radius is about 0.4 of its atom's shortest bond.", "The values with spin–orbit coupling rest on a further run, with no atom moved and the spins started along c. All the others leave it out.", "In our tests on ten oxides and oxychlorides of divalent Cu, the gap in r²SCAN with a U missed measured ones by 0.4 eV on average, and was from 1.0 too narrow to 0.4 too wide."], "caution": "Some of these results are doubtful; see the notes after them.", "values": {"magnetic_order": "antiferromagnetic", "kind_of_order_is_decided_in_this_method": true, "net_moment_μB_per_formula_unit": 0.0, "site_moments_μB": {"Cu": [0.56, -0.56]}, "with_spin_orbit": {"sizes_of_spin_moments_μB": {"Cu": 0.56}}, "without_it_on_the_same_k_points": {"sizes_of_spin_moments_μB": {"Cu": 0.56}}, "list_of_orders": [{"order": "the ground state's order (spins opposed in all of the Cu–Cu pairs at 3.90 Å and all at 9.62 Å)", "energy_meV_per_magnetic_atom": -166}, {"order": "spins opposed in all of the Cu–Cu pairs at 3.90 Å and none at 9.62 Å", "energy_meV_per_magnetic_atom": -166}, {"order": "spins opposed in half of the Cu–Cu pairs at 3.90 Å and all at 9.62 Å", "energy_meV_per_magnetic_atom": -62}, {"order": "spins opposed in half of the Cu–Cu pairs at 3.90 Å and none at 9.62 Å", "energy_meV_per_magnetic_atom": -62}, {"order": "parallel spins (0.3 μB on Cu)", "energy_meV_per_magnetic_atom": 0}]}, "structure": {"cell": {"a": 3.9, "c": 9.603}, "sites": [["Ba", "2g", 0, 0, 0.1956], ["Cu", "1c", 0.5, 0.5, 0], ["Hg", "1d", 0.5, 0.5, 0.5], ["O", "2f", 0, 0.5, 0], ["O", "2h", 0.5, 0.5, 0.2944]], "relaxed_in": "r²SCAN+U (U = 3 eV on Cu)", "starting_structure": "a calculated one from the Materials Project"}, "ground_state": {"method": "r²SCAN+U", "program": "dft", "energy_above_hull_meV_per_atom": 0}, "notes_on_the_results": {"notes": ["By their coarse meshes of k-points, the list's energies can be several meV off.", "Spins are opposed in all of the Cu–Cu pairs at 3.90 Å and in none at 5.52 Å. The spins form alternating (111) layers, 2.7 Å apart. The pairs that O bridges at over 140° are Cu–O–Cu at 3.90 Å (180°), all opposed.", "This is the lowest state found from seven collinear starts. The list's distances and energies, per Cu, are from rougher runs with fewer k-points, on the structure relaxed from parallel spins. With the two compared states relaxed and with the full k-points, this state lies 165 meV per Cu below parallel spins. The list leaves out further states, from +0.1 up. In the list, the state at 0 is a metal.", "The electrons with a U may settle in several states, and this is the lowest that a search found in this cell."]}}